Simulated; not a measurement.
{"formula": "CaLa2SnC", "space_group": "P4/mmm", "property": "band gap", "method": {"name": "HSE06, without phonons or spin–orbit coupling, but for the values that name the coupling", "program": "dft", "known_error": "In our tests HSE06 closed several narrow gaps, of up to 0.3 eV, and an optical one of 0.75 eV. A zero can also be false where the real crystal has a lower symmetry."}, "structure": {"cell": {"a": 5.208, "c": 5.052}, "sites": [["Ca", "1a", 0, 0, 0], ["La", "2e", 0, 0.5, 0.5], ["Sn", "1c", 0.5, 0.5, 0], ["C", "1b", 0, 0, 0.5]], "relaxed_in": "r²SCAN", "starting_structure": "a calculated one from the Alexandria database"}, "values": {"band_gap_eV": 0.0, "band_gap_with_spin_orbit_eV": 0.0}, "ground_state": {"method": "r²SCAN", "program": "dft", "energy_above_hull_meV_per_atom": 5, "band_gap_eV": 0.0, "band_gap_with_spin_orbit_eV": 0.0, "magnetic_order": "none"}, "notes_on_the_results": {"notes": ["The valence and conduction bands overlap, by at least 0.65 eV.", "When HSE06 is made self-consistent with spin–orbit coupling, any gap is still under 0.05 eV."]}, "run_times": {"this_property": ["HSE06 single point with band energies (5 atoms, 108 k-points, bands at 10 k-points): 16 s on 16 vCPUs (AMD EPYC).", "HSE06+SOC single point with band energies (5 atoms, 108 k-points, bands at 4 k-points): 77 s on 16 vCPUs (Intel Xeon).", "Together these used 25 vCPU-minutes."]}}